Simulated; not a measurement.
{"formula": "V4MoRu3", "space_group": "Pmmm", "property": "optical response and colour of a metal", "method": {"name": "r²SCAN", "program": "dft", "known_error": "In our tests on 21 metals, its reflectance near 633 nm missed the measured one by 4 percentage points in the median, but by 19 to 28 in copper, TiN and AuAl₂, and in an earlier test by 38 in VN."}, "notes": ["The spectrum is that of independent particles, without local fields or spin–orbit coupling. The free electrons' damping isn't calculated, but taken as 0.1 eV. The transitions between bands are smeared by 0.1 eV, and their lifetimes, which would smooth peaks and dips, are left out.", "A reflectance is a flat surface's at normal incidence, and the colour is that of its mirror reflection in daylight. They and ε are means over polarisations. The film is free-standing and has that mean ε, and the sunlight is AM1.5G. The sphere is far smaller than the wavelength, and a value for a range is a mean over photon energy.", "These are the figures of the magnetic order that is given, and can change much with that order. The plasma energy and colour can be far off if the moments are false.", "The lowest plasmon is taken as the first energy at which ε₁ rises through zero with an ε₂ under 2, or under 5 if that zero is sharp. The strongest peak of energy loss can lie far higher. Over 8 eV ε₁ often grazes zero, so the plasmon can be many eV wide, and another zero could have counted. Its energy hasn't been tested against measurement."], "caution": "The crystal's structure or ground state is in some doubt; see the notes after the results.", "structure": {"cell": {"a": 3.007, "b": 4.25, "c": 8.503}, "sites": [["V", "1a", 0, 0, 0], ["V", "1c", 0, 0, 0.5], ["V", "2r", 0, 0.5, 0.2467], ["Mo", "1f", 0.5, 0.5, 0], ["Ru", "1h", 0.5, 0.5, 0.5], ["Ru", "2s", 0.5, 0, 0.2557]], "relaxed_in": "r²SCAN", "starting_structure": "a calculated one from the Alexandria database"}, "values": {"unscreened_plasma_energy_of_free_electrons_eV": 4.83, "least_unscreened_plasma_energy_over_polarisations_eV": 4.14, "polarisation_of_plasmon_and_onset": "along a", "lowest_plasmon_eV": 11.04, "interband_onset_eV": null, "reflectance_percent": {"450 nm": 63, "550 nm": 61, "633 nm": 62, "650 nm": 63}, "permittivity_at_633_nm": {"ε1": 4.3, "ε2": 39}, "interband_ε2": {"0.5 eV": 74, "0.75 eV": 50, "1 eV": 49, "1.25 eV": 40, "1.5 eV": 39, "2 eV": 38, "3 eV": 31, "5 eV": 13}, "colour_CIELAB": {"L*": 83, "a*": 1, "b*": -1, "C*": 2}, "sunlight_absorbed_by_an_opaque_piece_percent": 36, "daylight_through_a_10_nm_film_percent": 10, "width_of_hyperbolic_range_eV": 0.0, "absorption_of_a_small_sphere_in_water_um2_per_um3": {"400 to 700 nm": 7.2, "700 to 1350 nm": 3.1}, "mean_interband_ε2_from_800_to_2500_nm": 47}, "ground_state": {"method": "r²SCAN", "program": "dft", "energy_above_hull_meV_per_atom": 8, "magnetic_order": "ferromagnetic"}, "notes_on_the_results": {"notes": ["The free electrons' plasma energy is 4.83 eV (5.2 along a, 5.1 along b and 4.1 along c). The plasmon is given for light polarised along a, where the crystal conducts best. That polarisation's ε₁ first rises through zero at 1.06 eV, but with an ε₂ of 47 that is too damped to count as a plasmon. The lowest zero that is sharp, or has little loss, is the plasmon at 11.04 eV.", "For light polarised along a, the ε₂ of the transitions between bands is already over 1 at 0.3 eV, the lowest energy that is looked at, so no onset is given. A clear window, in which it stays under 1 just above the plasmon, is looked for only where the plasmon lies under 5 eV.", "The absorption of a small sphere of it in water has no strong, clear peak between 0.5 and 5 eV, but rises to 32 μm² per μm³ by 5 eV. The sphere's plasmon needs ε₁ near −3.5 and a small ε₂.", "From 0.93 eV to 1.16 eV, ε₁ is negative for one polarisation and positive for another, and that is the widest of several such stretches. But to count as hyperbolic it has to be larger in size than ε₂ in both, and no such range is 0.05 eV wide. Within that stretch it comes nearest at 1.09 eV, where ε is 0.64 + 46i along a, 2.5 + 46i along b and −2.8 + 48i along c.", "The remaining notes are on the crystal's structure and ground state.", "DFT often gives a metal weak moments that the real one lacks, so this one's may not be real."]}, "run_times": {"this_property": ["r²SCAN single point with independent-particle optics (8 atoms, 800 k-points, 400-point k-mesh for the optics, 138 bands, k·p interpolation between the k-points, spin-polarised): 68 s on 16 vCPUs (AMD EPYC)."]}}